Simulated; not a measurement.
{"formula": "CaPdZn3", "space_group": "Cmcm", "property": "Bader charges", "method": {"name": "r²SCAN, with Bader's analysis of the density", "program": "our DFT code", "known_error": "In our tests on over 100 crystals, our DFT code's and VASP's mean charges of an element differed by 0.01 e in the median, and by about 0.3 e at most, in perchlorates, where our DFT code's match a calculation with all the electrons."}, "notes": ["Sites are numbered by element in the order of the structure's list, and are given only where an element's atoms differ by 0.05 e or more.", "A Bader charge is not an oxidation state: in a salt it's usually smaller, and in an alloy it also counts how the atoms share the space.", "Our own script averages the atoms' charges, and gives any maximum of the density on a bond between two like atoms of a non-metal or metalloid to those atoms.", "Electrons between the atoms, as in an electride, count as an atom's unless the density has a maximum there."], "structure": {"cell": {"a": 6.345, "b": 10.241, "c": 5.739}, "sites": [["Ca", "4c", 0, 0.2295, 0.25], ["Pd", "4c", 0, 0.9018, 0.25], ["Zn", "4c", 0, 0.6615, 0.25], ["Zn", "8e", 0.2891, 0, 0]], "relaxed_in": "r²SCAN", "starting_structure": "a calculated one from the Alexandria database"}, "values": {"mean_charges_e": {"Ca": 1.43, "Pd": -0.98, "Zn": -0.15}, "charges_of_unlike_sites_e": {"Zn1": -0.32, "Zn2": -0.06}, "mean_basin_volumes_Å3": {"Ca": 14.4, "Pd": 24.4, "Zn": 18.2}}, "ground_state": {"method": "r²SCAN", "program": "our DFT code", "energy_above_hull_meV_per_atom": 60, "magnetic_order": "none"}, "run_times": {"this_property": ["Our DFT code, r²SCAN single point with Bader charges (10 atoms, 504 k-points): 26 s on 4 vCPUs (AMD EPYC)."]}}